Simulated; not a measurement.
{"formula": "RbPBr3", "space_group": "P-1", "property": "refractive index and optical absorption", "method": {"name": "r²SCAN+rVV10 by independent particles, moved to HSE06's gap, without excitons, local fields, phonons or spin–orbit coupling", "program": "dft", "known_error": "In our tests on 54 crystals with direct gaps over 1.2 eV, it missed the refractive index measured below the gap by 3% on average, while Abbe numbers were about a quarter too high, and absorption near the edge was often only half the measured."}, "notes": ["Local fields, which are strong in a molecule or a molecular ion, would lower the index most along its bonds, and can halve the birefringence.", "The onsets share the error of HSE06's gap. In our tests on 150 semiconductors to which it gave 1 to 4 eV, HSE06 missed the measured gap by 0.3 eV on average, and was up to about 1 eV too narrow in ionic ones.", "Coordinates of k are in the reciprocal axes of the conventional cell.", "The remaining notes are on the crystal's structure and ground state.", "The gap of a halide in r²SCAN+rVV10 is typically 25 to 35% too narrow, by our tests."], "caution": "The crystal's structure or ground state is in some doubt; see the notes after the results.", "structure": {"cell": {"a": 6.369, "b": 6.811, "c": 8.207, "alpha": 107.08, "beta": 98.4, "gamma": 92.26}, "sites": [["Rb", "2i", 0.2184, 0.2451, 0.4608], ["P", "2i", 0.4455, 0.9316, 0.8571], ["Br", "2i", 0.1673, 0.1257, 0.8529], ["Br", "2i", 0.2575, 0.7186, 0.4003], ["Br", "2i", 0.2875, 0.6445, 0.881]], "relaxed_in": "r²SCAN+rVV10", "starting_structure": "a calculated one from the Alexandria database"}, "values": {"refractive_index_at_long_wavelengths": 1.92, "electronic_permittivity": 3.68, "refractive_index_at_589_nm": 2.0, "refractive_index_at_589_nm_by_polarisation": {"at 36° from c": 1.83, "at 45° from b": 2.02, "another way at 45° from b": 2.12}, "birefringence_at_long_wavelengths": 0.24, "birefringence_at_589_nm": 0.294, "abbe_number": 15, "onset_of_direct_absorption_at_1_per_μm_eV": 3.47, "onset_above_band_gap_eV": 0.21, "onset_of_direct_absorption_at_10_per_μm_eV": 3.64, "direct_absorption_at_589_nm_per_μm": 0, "efficiency_of_an_ideal_solar_cell_0.5_μm_thick_by_direct_absorption_percent": 1.3}, "ground_state": {"method": "r²SCAN+rVV10", "program": "dft", "energy_above_hull_meV_per_atom": 60, "magnetic_order": "none"}, "notes_on_the_results": {"notes": ["Every transition is moved up by 0.76 eV, which makes the least direct gap 3.47 eV, as in HSE06. The band gap in HSE06 is 3.26 eV, and without phonons nothing is absorbed between the two.", "The transition across r²SCAN+rVV10's least direct gap, at a point near k = (0.33, 0, 0.17), is weak: its Kane energy 2|p|²/m is 0.64 eV, as a mean over polarisations. The first transition at that point whose mean Kane energy is 1 eV or more lies 1.35 eV higher.", "Some polarisation reaches 1 per μm at 3.47 eV, and at 3.71 eV all of them do, a spread of 0.23 eV. The first polarisation lies at 51° from c and the last at 32° from a, 83° apart.", "Up to 10 eV, the mean ε₂, smoothed by 0.1 eV, has peaks of 2.4 at 4.1 eV, 4.7 at 5.3 eV, 3.5 at 6.2 eV and 4.9 at 8.5 eV.", "The remaining notes are on the crystal's structure and ground state.", "The crystal's relaxation moved far from the starting structure."]}, "run_times": {"this_property": ["HSE06 single point with band energies (10 atoms, 32 k-points, bands at 5 k-points): 20 s on 16 vCPUs (Intel Xeon).", "r²SCAN+rVV10 single point with independent-particle optics (10 atoms, 48 k-points, 93 bands, k·p interpolation between the k-points): 60 s on 4 vCPUs (Intel Xeon).", "r²SCAN+rVV10 single point with independent-particle optics (10 atoms, 48 k-points, 1 k-point for the optics, 24 empty bands): 42 s on 4 vCPUs (Intel Xeon).", "Together these used 12 vCPU-minutes."]}}